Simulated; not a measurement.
{"series": "Loss of C5Me5 from M(C5Me5)2 as a radical, in the gas", "what_changes": "the central atom, M", "about": "These values are gathered from the members' own records, and the series may have further members that aren't given here. A pair of members is compared in the methods that have both. The methods disagree on it if two put it in opposite orders, each by more than any stated margin, and it's otherwise too close to tell if one is within that margin. Signs are counted likewise. A percentage is null where the mean size is within the margin. Agreement between methods doesn't show that they're right.", "quantities": [{"quantity": "the reaction's enthalpy at 298 K, in kJ/mol", "methods_and_checks": [{"for": ["Mg(C5Me5)2", "Ca(C5Me5)2", "Sr(C5Me5)2", "Zn(C5Me5)2", "Ge(C5Me5)2", "Sn(C5Me5)2"], "about": "Single points, in Gaussian bases, on PBE0-D3(BJ) structures, with shared vibrational and spin–orbit terms. CCSD(T) is in a triple-zeta basis, with MP2's correction to quadruple zeta. A member may never have been made. The check that follows covers only the members that are marked as within it. On 36 measured main-group bond enthalpies (nearly all to H, halogens or alkyls, and none of them to Ga or In), ωB97M-V is off by a mean of 10 kJ/mol (3.1%), and passes the marks that were set beforehand."}, {"for": ["Mn(C5Me5)2", "Fe(C5Me5)2", "Ru(C5Me5)2", "Co(C5Me5)2", "Ni(C5Me5)2", "Pd(C5Me5)2", "Pt(C5Me5)2", "Cu(C5Me5)2"], "about": "Single points, in Gaussian bases, on PBE0-D3(BJ) structures, with shared vibrational and spin–orbit terms. CCSD(T) is in a triple-zeta basis, with MP2's correction to quadruple zeta. A member may never have been made. The check that follows covers only the members that are marked as within it. On 30 measured transition metals' bond enthalpies (nearly all to F, Cl or methyl, and none of them to Zr or Hf), ωB97M-V is off by a mean of 18 kJ/mol (4.8%), and passes the marks that were set beforehand."}], "members": [{"member": "Mg(C5Me5)2", "ωB97M-V": 321.2, "PBE0-D3(BJ)": 300.3, "r²SCAN-D4": 288.6, "ωB97M(2)": 308.7}, {"member": "Ca(C5Me5)2", "ωB97M-V": 354.2, "PBE0-D3(BJ)": 334.4, "r²SCAN-D4": 324.5, "ωB97M(2)": 340.8}, {"member": "Sr(C5Me5)2", "ωB97M-V": 333.1, "PBE0-D3(BJ)": 312.7, "r²SCAN-D4": 300.3, "ωB97M(2)": 323.1}, {"member": "Mn(C5Me5)2", "note": "Without the double hybrid the functionals' values of the reaction energy still span 62 kJ/mol, and no CCSD(T) decides between them. Its own record has more doubts.", "ωB97M-V": 329.2, "PBE0-D3(BJ)": 267.3, "r²SCAN-D4": 309.0, "ωB97M(2)": 438.1}, {"member": "Fe(C5Me5)2", "note": "Without the double hybrid the functionals' values of the reaction energy still span 64 kJ/mol, and no CCSD(T) decides between them. Its own record has more doubts.", "ωB97M-V": 444.0, "PBE0-D3(BJ)": 393.5, "r²SCAN-D4": 457.0, "ωB97M(2)": 657.8}, {"member": "Ru(C5Me5)2", "note": "The reaction energy by ωB97M(2) lies 52 kJ/mol outside the range of ωB97M-V, PBE0-D3(BJ) and r²SCAN-D4. Either side may be wrong, as where one determinant describes a species badly.", "ωB97M-V": 596.2, "PBE0-D3(BJ)": 580.0, "r²SCAN-D4": 566.2, "ωB97M(2)": 648.4}, {"member": "Co(C5Me5)2", "note": "The reaction energy by ωB97M(2) lies 90 kJ/mol outside the range of ωB97M-V, PBE0-D3(BJ) and r²SCAN-D4. Either side may be wrong, as where one determinant describes a species badly. The methods disagree on the spin of Co(C5Me5): the quintet is lower in PBE0-D3(BJ) and r²SCAN-D4. Every value is for the triplet.", "ωB97M-V": 378.9, "PBE0-D3(BJ)": 367.7, "r²SCAN-D4": 407.2, "ωB97M(2)": 497.4}, {"member": "Ni(C5Me5)2", "note": "The methods disagree on the spin of Ni(C5Me5): the quartet is lower in r²SCAN-D4. Every value is for the doublet.", "ωB97M-V": 350.1, "PBE0-D3(BJ)": 352.0, "r²SCAN-D4": 369.5, "ωB97M(2)": 383.9}, {"member": "Pd(C5Me5)2", "note": "The reaction energy by ωB97M(2) lies 40 kJ/mol outside the range of ωB97M-V, PBE0-D3(BJ) and r²SCAN-D4. Either side may be wrong, as where one determinant describes a species badly. In ωB97M-V the triplet of Pd(C5Me5)2 is only 10 kJ/mol higher, which is too little to be sure of its spin.", "ωB97M-V": 249.6, "PBE0-D3(BJ)": 253.6, "r²SCAN-D4": 262.2, "ωB97M(2)": 301.9}, {"member": "Pt(C5Me5)2", "note": "The reaction energy by ωB97M(2) lies 36 kJ/mol outside the range of ωB97M-V, PBE0-D3(BJ) and r²SCAN-D4. Either side may be wrong, as where one determinant describes a species badly.", "ωB97M-V": 341.1, "PBE0-D3(BJ)": 323.0, "r²SCAN-D4": 303.7, "ωB97M(2)": 377.6}, {"member": "Cu(C5Me5)2", "note": "Without the double hybrid the functionals' values of the reaction energy still span 54 kJ/mol, and no CCSD(T) decides between them.", "ωB97M-V": 201.9, "PBE0-D3(BJ)": 221.6, "r²SCAN-D4": 255.9, "ωB97M(2)": 237.6}, {"member": "Zn(C5Me5)2", "ωB97M-V": 232.0, "PBE0-D3(BJ)": 219.7, "r²SCAN-D4": 211.2, "ωB97M(2)": 240.5}, {"member": "Ge(C5Me5)2", "ωB97M-V": 241.6, "PBE0-D3(BJ)": 237.5, "r²SCAN-D4": 220.6, "ωB97M(2)": 260.0}, {"member": "Sn(C5Me5)2", "ωB97M-V": 234.1, "PBE0-D3(BJ)": 229.9, "r²SCAN-D4": 215.9, "ωB97M(2)": 253.8}], "agreement": {"margin": 4.0, "all methods": {"on_each_member's_sign": {"agree": 14, "disagree": 0}, "on_each_pair's_order": {"agree": 78, "disagree": 11, "too_close_to_tell": 2}}, "PBE0-D3(BJ) against ωB97M-V": {"on_each_member's_sign": {"agree": 14, "disagree": 0}, "on_each_pair's_order": {"agree": 86, "disagree": 2, "too_close_to_tell": 3}, "mean_difference": -15.3, "mean_absolute_difference_as_percent_of_the_mean_size": 5.8, "mean_absolute_difference_in_changes_between_members_as_percent_of_their_mean_size": 20.6}, "r²SCAN-D4 against ωB97M-V": {"on_each_member's_sign": {"agree": 14, "disagree": 0}, "on_each_pair's_order": {"agree": 83, "disagree": 5, "too_close_to_tell": 3}, "mean_difference": -8.24, "mean_absolute_difference_as_percent_of_the_mean_size": 8.0, "mean_absolute_difference_in_changes_between_members_as_percent_of_their_mean_size": 28.2}, "ωB97M(2) against ωB97M-V": {"on_each_member's_sign": {"agree": 14, "disagree": 0}, "on_each_pair's_order": {"agree": 82, "disagree": 6, "too_close_to_tell": 3}, "mean_difference": 47.3, "mean_absolute_difference_as_percent_of_the_mean_size": 15.9, "mean_absolute_difference_in_changes_between_members_as_percent_of_their_mean_size": 59.2}}}]}